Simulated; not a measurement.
{"material": "amorphous SiO₂/largely crystalline HfO₂ with an oxide layer of 50% Ta and 50% Tl", "family": "dipole layers between amorphous silica and largely crystalline hafnia", "design": {"dopant": "Tl", "codopant": "Ta", "share": 50}, "added_cations_1e14_per_cm2": {"Ta": 3.63, "Tl": 3.63}, "method": "Learned potentials made this structure. NEP89 quenched the two films, and PET-MAD relaxed them, and then, with every mass set to 25 u, melted the middle of the stack at 5000 K, held it at 3200 K for 4.5 ps, cooled it to 1400 K in 9 ps and then to 100 K, and relaxed it. r²SCAN at 500 eV (PAW, Γ point, dipole correction) then relaxed it for up to 12 steps, towards 0.12 eV/Å. Atoms tagged 0 stayed where the potentials put them, and those tagged 2 moved as one body. The undoped stacks' and crystalline oxides' values were calculated beforehand in the DFT code, with the same PAW files. A threshold shift is the vacuum step of a blank, which is the same stack with a layer of HfO₂, less this stack's.", "check_against_measurements": "This method missed its check: for six elements, differences between mean shifts were 0.32 V off, where 0.25 was allowed and predicting no change gives 0.44. That supports a large change's direction, and not its size. The other quantities are unchecked. No measured shift was compared for Tl.", "limits": "There is no silicon channel, gate metal or fixed charge, and the layer was put at the interface by hand. The potentials have no explicit long-range electrostatics. PET-MAD's energies favour large dipoles more than r²SCAN's do, so it probably exaggerates differences between layers. The slab's free faces can set its gap. The melt's height is fixed by an assumed volume for each oxide, which the added thickness mostly repeats.", "note": "This is one small glass. Its step scatters from glass to glass by 0.6 to 1.2 V, depending on the layer, so only the mean of many is a prediction. A state's shares are as the DFT code divides it among the atoms, and another division would give other shares.", "zero_of_the_shifts": "The blank only adds HfO₂ to HfO₂, which should shift nothing, yet its vacuum step lies 0.26 ± 0.05 V from that of the stack with no layer, for an unknown cause. So the zero of these shifts is unsure by about that much, and those from the blank were mostly more negative than the measured ones.", "threshold_shift_of_all_cells_V": {"mean": -0.627, "standard_error": 0.073, "cells": 128, "mean_from_the_stack_with_no_layer": -0.362}, "r2SCAN": {"vacuum_step_hafnia_less_silica_eV": -0.224, "slab_gap_eV": 3.423, "highest_filled_state_shares": {"Si": 0.01, "O": 0.66, "Hf": 0.02, "Tl": 0.29, "Ta": 0.02}, "lowest_empty_state_shares": {"Si": 0.04, "O": 0.38, "Hf": 0.03, "Tl": 0.52, "Ta": 0.03}, "threshold_shift_V": -1.798, "largest_force_left_eV_per_angstrom": 0.102, "dopants": {"Ta": {"effective_coordination_number": 4.61, "oxygen_bond_angstrom": 1.91, "share_of_its_oxygens_on_Si": 0.21, "share_of_its_oxygens_on_Hf": 0.68}, "Tl": {"effective_coordination_number": 3.78, "oxygen_bond_angstrom": 2.649, "share_of_its_oxygens_on_Si": 0.23, "share_of_its_oxygens_on_Hf": 0.54}}, "Si_O_Si_bridges": 44, "oxygens_on_one_Si": 9, "O_O_bonds": 0}, "structure_from_the_learned_potentials": {"cell_angstrom": [10.5, 10.5, 30.0], "elements": "Si O Si O Si O Si Si O O O Si O Si O O O Si O O O O Si O Si O O O O Si O O O O O O Si Si Si Si Si O O O O O Si O O O O O O O O O Si O O O Si Si O O O Si O Si O O Si Si O O Hf Hf O O Hf O Hf O O O O Hf Hf O Hf O Hf O O Hf O O O O O Hf O Hf O O O O Hf O O O O Hf O O Hf O O Hf Hf O O Hf O Hf Hf O Hf O O O Hf O O O Hf O O O O O O Hf Hf O O O Tl O Tl O O O O Tl Ta Ta Ta O Tl Ta O O O O", "tags": "01010000111111011111110110011001001011101000011110000010000101001101001012122112212112211222111221112121111122121111221112221212122122122212122211111111111111111111", "positions_angstrom": [[3.743, 9.258, 7.541], [5.718, 4.244, 10.319], [0.996, 9.025, 6.699], [4.716, 2.052, 11.298], [5.669, 6.847, 7.707], [3.729, 0.395, 7.754], [1.188, 6.043, 6.38], [9.689, 3.949, 6.148], [8.506, 9.516, 12.896], [2.14, 8.669, 12.662], [6.297, 2.318, 17.387], [8.681, 1.541, 9.572], [1.161, 7.732, 10.431], [1.685, 4.485, 11.282], [6.398, 7.084, 9.132], [7.842, 7.089, 13.656], [4.064, 3.172, 13.472], [5.496, 4.753, 19.923], [0.429, 4.606, 10.207], [9.045, 0.529, 10.759], [4.959, 3.258, 19.617], [1.575, 3.346, 12.476], [3.985, 4.706, 6.501], [8.841, 1.551, 13.197], [2.544, 2.517, 13.549], [5.349, 4.508, 5.575], [6.988, 3.467, 7.409], [8.293, 2.995, 10.305], [2.69, 0.942, 12.979], [10.188, 5.199, 8.814], [9.614, 4.097, 7.776], [0.352, 0.071, 12.627], [8.946, 6.193, 9.098], [3.477, 3.138, 6.74], [1.834, 5.916, 12.096], [4.702, 2.614, 8.821], [5.31, 2.432, 12.757], [8.638, 7.915, 12.577], [4.44, 3.263, 10.229], [4.295, 1.884, 7.437], [7.149, 3.927, 11.018], [2.595, 9.152, 6.391], [4.532, 5.652, 7.751], [8.241, 4.316, 5.443], [0.747, 9.041, 8.31], [3.047, 4.061, 10.461], [1.227, 7.432, 12.017], [8.116, 7.891, 11.009], [10.237, 7.486, 12.631], [8.18, 1.117, 6.405], [0.695, 7.567, 6.032], [9.844, 1.242, 8.414], [0.072, 10.287, 6.211], [0.232, 5.026, 5.562], [1.958, 10.231, 10.58], [2.716, 5.594, 5.976], [6.854, 4.629, 6.258], [5.634, 1.477, 6.624], [7.288, 1.22, 8.816], [6.667, 3.35, 12.492], [9.772, 1.103, 6.763], [9.312, 0.28, 12.325], [5.046, 8.304, 7.204], [3.22, 8.6, 8.934], [7.663, 5.445, 11.134], [7.72, 6.674, 10.037], [6.85, 6.189, 6.767], [1.763, 8.947, 9.568], [0.929, 5.877, 7.991], [10.278, 2.436, 5.964], [1.859, 10.255, 12.221], [7.044, 1.832, 7.319], [7.864, 0.192, 15.714], [2.949, 3.077, 22.544], [5.336, 1.317, 18.854], [1.701, 6.569, 24.131], [5.804, 4.823, 24.554], [1.412, 3.536, 19.226], [2.783, 10.051, 20.364], [0.554, 4.82, 24.557], [1.701, 3.071, 24.131], [1.495, 9.788, 18.705], [8.199, 3.07, 22.545], [4.135, 1.183, 20.851], [6.61, 10.117, 18.754], [9.612, 8.319, 23.026], [6.951, 3.071, 24.131], [5.627, 7.875, 17.117], [0.126, 1.25, 19.109], [0.556, 8.32, 24.551], [4.363, 8.323, 23.026], [5.478, 10.073, 22.741], [7.018, 4.437, 18.943], [4.317, 6.233, 17.069], [8.81, 4.874, 17.073], [0.556, 1.322, 24.554], [8.198, 6.574, 22.544], [9.298, 1.346, 20.907], [3.305, 2.031, 18.31], [5.365, 8.494, 18.966], [2.997, 4.825, 24.503], [8.007, 6.516, 20.508], [0.227, 6.568, 22.741], [0.861, 4.501, 16.938], [1.597, 1.233, 20.505], [1.604, 8.355, 20.756], [7.935, 10.128, 20.344], [9.176, 6.675, 18.895], [0.229, 3.072, 22.74], [2.947, 10.07, 22.543], [9.455, 10.032, 19.034], [9.614, 4.819, 23.028], [3.86, 4.894, 20.864], [9.318, 4.814, 20.827], [8.051, 3.106, 20.463], [9.313, 8.247, 20.937], [8.248, 1.325, 24.502], [1.7, 10.07, 24.128], [0.118, 8.178, 19.31], [3.054, 7.29, 15.946], [7.806, 3.174, 15.325], [9.614, 1.322, 23.027], [5.805, 1.321, 24.556], [6.949, 6.572, 24.13], [2.979, 2.873, 20.284], [2.998, 8.321, 24.501], [2.865, 6.746, 20.367], [2.997, 1.323, 24.496], [1.133, 6.241, 19.468], [8.245, 4.822, 24.499], [4.363, 4.823, 23.027], [0.748, 1.713, 17.311], [8.248, 8.322, 24.503], [8.197, 10.073, 22.545], [10.293, 4.826, 18.614], [5.477, 3.072, 22.742], [2.948, 6.572, 22.544], [5.806, 8.324, 24.553], [9.333, 2.93, 18.905], [0.225, 10.07, 22.741], [6.88, 8.184, 20.32], [4.365, 1.321, 23.025], [6.951, 10.072, 24.132], [5.477, 6.574, 22.739], [4.122, 10.089, 18.779], [2.603, 10.022, 15.931], [5.723, 6.136, 13.586], [5.087, 6.146, 19.136], [4.559, 9.242, 14.771], [4.171, 8.347, 20.845], [5.971, 5.239, 16.25], [3.472, 4.457, 17.209], [6.843, 1.482, 20.32], [10.096, 5.095, 14.869], [7.148, 4.018, 16.996], [2.195, 8.681, 17.06], [2.111, 3.049, 17.058], [0.463, 8.019, 17.183], [8.176, 8.145, 16.282], [7.572, 1.501, 14.591], [2.142, 2.683, 15.093], [6.58, 4.94, 21.138], [5.855, 1.253, 13.722], [3.27, 7.618, 18.462]]}, "structure_after_r2SCAN": {"cell_angstrom": [10.5, 10.5, 30.0], "elements": "Si O Si O Si O Si Si O O O Si O Si O O O Si O O O O Si O Si O O O O Si O O O O O O Si Si Si Si Si O O O O O Si O O O O O O O O O Si O O O Si Si O O O Si O Si O O Si Si O O Hf Hf O O Hf O Hf O O O O Hf Hf O Hf O Hf O O Hf O O O O O Hf O Hf O O O O Hf O O O O Hf O O Hf O O Hf Hf O O Hf O Hf Hf O Hf O O O Hf O O O Hf O O O O O O Hf Hf O O O Tl O Tl O O O O Tl Ta Ta Ta O Tl Ta O O O O", "tags": "01010000111111011111110110011001001011101000011110000010000101001101001012122112212112211222111221112121111122121111221112221212122122122212122211111111111111111111", "positions_angstrom": [[3.743, 9.258, 7.541], [5.699, 4.254, 10.291], [0.996, 9.025, 6.699], [4.59, 2.088, 11.264], [5.669, 6.847, 7.707], [3.729, 0.395, 7.754], [1.188, 6.043, 6.38], [9.689, 3.949, 6.148], [8.444, 9.474, 12.902], [2.084, 8.643, 12.644], [5.658, 2.335, 17.118], [8.675, 1.529, 9.587], [1.154, 7.693, 10.418], [1.666, 4.489, 11.234], [6.398, 7.084, 9.132], [7.757, 7.004, 13.572], [3.97, 3.123, 13.495], [4.846, 4.803, 19.661], [0.397, 4.597, 10.186], [8.997, 0.509, 10.773], [4.32, 3.302, 19.366], [1.542, 3.289, 12.335], [3.985, 4.706, 6.501], [8.753, 1.509, 13.232], [2.437, 2.487, 13.473], [5.349, 4.508, 5.575], [6.988, 3.467, 7.409], [8.272, 2.981, 10.315], [2.629, 0.918, 12.937], [10.188, 5.199, 8.814], [9.614, 4.097, 7.776], [0.289, 0.042, 12.608], [8.946, 6.193, 9.098], [3.477, 3.138, 6.74], [1.801, 5.89, 12.087], [4.702, 2.614, 8.821], [5.201, 2.397, 12.729], [8.591, 7.88, 12.559], [4.399, 3.306, 10.201], [4.295, 1.884, 7.437], [7.111, 3.905, 11.018], [2.595, 9.152, 6.391], [4.532, 5.652, 7.751], [8.241, 4.316, 5.443], [0.747, 9.041, 8.31], [3.028, 4.145, 10.38], [1.183, 7.4, 12.013], [8.096, 7.882, 10.986], [10.185, 7.446, 12.6], [8.18, 1.117, 6.405], [0.695, 7.567, 6.032], [9.844, 1.242, 8.414], [0.072, 10.287, 6.211], [0.232, 5.026, 5.562], [1.915, 10.205, 10.574], [2.716, 5.594, 5.976], [6.854, 4.629, 6.258], [5.634, 1.477, 6.624], [7.288, 1.22, 8.816], [6.569, 3.308, 12.461], [9.772, 1.103, 6.763], [9.243, 0.256, 12.352], [5.046, 8.304, 7.204], [3.22, 8.6, 8.934], [7.647, 5.418, 11.121], [7.714, 6.652, 10.037], [6.85, 6.189, 6.767], [1.754, 8.92, 9.573], [0.929, 5.877, 7.991], [10.278, 2.436, 5.964], [1.793, 10.224, 12.215], [7.044, 1.832, 7.319], [7.648, 0.134, 15.735], [2.278, 3.132, 22.267], [4.706, 1.358, 18.607], [1.029, 6.624, 23.854], [5.132, 4.878, 24.277], [0.756, 3.572, 18.97], [2.134, 10.107, 20.088], [-0.118, 4.875, 24.28], [1.029, 3.126, 23.853], [0.878, 9.808, 18.42], [7.527, 3.126, 22.268], [3.478, 1.236, 20.581], [5.977, 10.159, 18.497], [8.941, 8.374, 22.749], [6.279, 3.127, 23.854], [4.987, 7.919, 16.858], [-0.527, 1.319, 18.827], [-0.116, 8.375, 24.274], [3.691, 8.378, 22.749], [4.806, 10.128, 22.464], [6.379, 4.454, 18.672], [3.708, 6.251, 16.811], [8.159, 4.984, 16.805], [-0.116, 1.377, 24.276], [7.526, 6.629, 22.267], [8.653, 1.41, 20.617], [2.676, 2.059, 18.08], [4.725, 8.537, 18.717], [2.325, 4.88, 24.226], [7.347, 6.57, 20.236], [-0.445, 6.623, 22.464], [0.221, 4.507, 16.66], [0.946, 1.282, 20.209], [0.944, 8.406, 20.486], [7.299, 10.175, 20.072], [8.53, 6.74, 18.627], [-0.443, 3.127, 22.463], [2.275, 10.126, 22.266], [8.824, 10.085, 18.764], [8.942, 4.874, 22.75], [3.224, 4.961, 20.576], [8.662, 4.868, 20.537], [7.408, 3.155, 20.189], [8.664, 8.307, 20.655], [7.576, 1.38, 24.225], [1.028, 10.125, 23.851], [-0.524, 8.244, 19.041], [2.443, 7.275, 15.68], [7.405, 3.092, 15.24], [8.942, 1.377, 22.75], [5.133, 1.376, 24.279], [6.277, 6.627, 23.852], [2.335, 2.929, 20.033], [2.326, 8.377, 24.224], [2.192, 6.804, 20.105], [2.326, 1.378, 24.219], [0.493, 6.298, 19.168], [7.573, 4.878, 24.222], [3.691, 4.878, 22.75], [0.134, 1.765, 17.029], [7.577, 8.377, 24.226], [7.526, 10.128, 22.268], [9.652, 4.888, 18.324], [4.805, 3.127, 22.465], [2.276, 6.627, 22.267], [5.134, 8.379, 24.276], [8.671, 2.989, 18.594], [-0.447, 10.126, 22.464], [6.233, 8.24, 20.071], [3.694, 1.377, 22.748], [6.28, 10.127, 23.855], [4.805, 6.629, 22.462], [3.489, 10.129, 18.516], [2.052, 10.002, 15.65], [5.528, 6.243, 13.408], [4.516, 6.204, 18.86], [4.204, 9.259, 14.757], [3.507, 8.395, 20.563], [5.34, 5.208, 15.945], [2.813, 4.54, 17.115], [6.201, 1.529, 20.062], [9.505, 4.834, 14.531], [6.538, 4.038, 16.756], [1.578, 8.685, 16.782], [1.521, 3.084, 16.854], [-0.177, 8.076, 16.88], [7.687, 8.019, 16.172], [7.385, 1.385, 14.553], [1.853, 2.685, 14.944], [5.939, 4.982, 20.866], [5.722, 1.134, 13.589], [2.65, 7.641, 18.19]]}, "run_times": ["melt and quench of 2 cells with the learned potential PET-MAD, 64 runs (164 atoms): 2,117 to 5,622 s each on 4 vCPUs (AMD EPYC, Intel Xeon).", "r²SCAN relaxation, 128 runs (164 atoms): 115 to 777 s each on 16 vCPUs (AMD EPYC, Intel Xeon).", "HSE06 single point, 4 runs (164 atoms): 643 to 810 s each on 16 vCPUs (AMD EPYC)."]}